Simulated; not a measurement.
{"formula": "Bi2CuSbO6", "space_group": "P2_1/c", "property": "Mössbauer parameters", "of": {"nucleus": "121Sb"}, "method": {"name": "r²SCAN", "program": "dft", "known_error": "In our tests its isomer shifts missed 16 measured ones by 0.5 mm/s on average, and its quadrupole couplings missed 83 measured ones of various elements, three of them Sb's, by 10% in the median."}, "notes": ["The parameters are for atoms at rest. Velocities are for the γ ray of 37.13 keV. The coupling is eQVzz, for the ground level's tabulated quadrupole moment Q of −543 mb (Stone, IAEA, INDC(NDS)-0833, 2021).", "The isomer shift is against InSb, from the density at the nucleus by a straight line that is fitted to the measured shifts of 16 sites. In our tests that line put InSb itself at +0.47 mm/s, and not at zero. How well it ranks similar crystals hasn't been tested.", "Spin–orbit coupling is left out, which can move the gradients at and beside Bi and Sb. In our tests it moved some heavy elements' by next to nothing, and Bi's in Bi₂Se₃ by over half.", "The remaining notes are on the crystal's structure and ground state.", "r²SCAN binds monovalent Cu in oxides too weakly against divalent Cu and the metal, by about 0.1 eV for each Cu atom in our test against measurement. So it makes Cu₂O unstable against CuO and Cu, though the real one is stable.", "r²SCAN puts Cu's and Ag's filled d levels too high, so such a compound's gap is typically 0.8 to 1.5 eV too narrow, and can close.", "With spin–orbit coupling a gap in r²SCAN is usually too narrow, so it needn't be nearer the real one than the gap without."], "structure": {"cell": {"a": 5.828, "b": 6.482, "c": 9.003, "beta": 126.53}, "sites": [["Bi", "4e", 0.257, 0.0576, 0.756], ["Cu", "2a", 0, 0, 0], ["Sb", "2d", 0.5, 0, 0.5], ["O", "4e", 0.1549, 0.1194, 0.4582], ["O", "4e", 0.3316, 0.7179, 0.4405], ["O", "4e", 0.362, 0.0478, 0.2347]], "relaxed_in": "r²SCAN", "starting_structure": "a calculated one from the Alexandria database"}, "values": {"sites": {"Sb": {"isomer_shift_mm_per_s": 7.3, "quadrupole_coupling_mm_per_s": -4.2, "Vzz_1e21_V_per_m2": 9.57, "asymmetry": 0.34, "Vzz_axis": "towards a neighbouring O"}}}, "ground_state": {"method": "r²SCAN", "program": "dft", "energy_above_hull_meV_per_atom": 99, "magnetic_order": "none"}, "notes_on_the_results": {"notes": ["By Löwdin's projections, Sb's valence shell holds 1.03 s and 1.81 p electrons, of which the p orbital along the axis of Vzz holds 0.60 electrons, and the two across it 0.61 each on average. These counts move charge from anions to cations, so they compare only between sites with like neighbours, and to about 0.03 electron. In our tests an imbalance of under 0.2 electron followed the gradient poorly. In a few test crystals an s electron was worth about −19 mm/s of shift, and a p electron +1."]}, "run_times": {"this_property": ["r²SCAN single point with electric field gradients (20 atoms, 150 k-points): 10 s on 16 vCPUs (AMD EPYC).", "r²SCAN single point (20 atoms, 150 k-points): 15 s on 16 vCPUs (AMD EPYC).", "Together these used 6.7 vCPU-minutes."]}}